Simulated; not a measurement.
{"material": "amorphous Tm₂O₃ on Ge", "family": "amorphous insulators on silicon, germanium and other cubic channels", "design": {"channel": "Ge", "host": "Tm", "guest": null, "share": 0.4, "nitrogen": 0}, "what": "one periodic stack of partly crystallised Tm₂O₃ and Ge(001), with two interfaces", "formula": "Tm48Ge88O88", "method": "A stack is periodic, with two abrupt interfaces on Ge(001), and has no native oxide, interlayer, hydrogen or fixed charge. The insulator has just enough extra anions to take the electrons of the faces' cut bonds. The insulator was melted and quenched between the faces by the learned potential PET-MAD, with every mass set to 25 u, under restraints that keep the channel whole, its back bonds free of anions, the anions apart and the film unpolarised. Then r²SCAN relaxed it for up to about eight steps at one k-point, with the channel's inner planes held, and lined up the two sides by the potentials at their atoms. The insulator's edges are medians over 6 cells of the glass alone, which PET-MAD quenched and r²SCAN relaxed. They are from PBE0 with 1/ε∞ of exact exchange, in one snapshot of PET-MAD's zero-point and 300 K vibrations. The channel's edges are HSE06's at r²SCAN's lattice, with the valence edge raised as spin–orbit coupling raises r²SCAN's. The code is our DFT code, but for the channel's lattice and spin–orbit shift and the glass's ε∞, which are VASP's.", "check_against_measurements": {"summary": "This method failed its check, against internal photoemission from one group on 12 channels and photoemission from seven groups on silicon. Between channels, a change in the insulator's conduction edge over the channel's valence edge was 0.68 eV off (root mean square), where 0.5 was allowed and predicting no change gives 0.70. A change of insulator was 0.69 eV off for electrons, against 0.64, and 0.87 for holes, against 0.92. Without silica, both were about twice as far off as predicting no change. Against internal photoemission, the conduction edges of insulators other than silica lay 0.5 eV too low on silicon, on average, and 0.5 eV too high on germanium. Barriers for holes were 0.7 eV too high on average, and Al₂O₃'s and HfO₂'s on silicon 0.9 to 2.3 eV too high. Nine of the alloy channels weren't compared, SiGe among them. The channel's gap, which the barrier for electrons subtracts, is unchecked, as are the density, the permittivity and the bonds.", "properties": {}}, "known_limit": "Where our DFT code holds a lanthanide's 4f shell in the core, it uses pslibrary's PAW files with an added f projector. That projector was set by agreement with VASP, so a repeat in VASP isn't wholly independent.", "caveats": ["The potential feels no long-range field, and it sets where the ions near the interface end up, and so the interface's dipole. Melting eight pairs again in r²SCAN moved their mean barriers by up to 0.7 eV, and the standard errors leave that out.", "A stack has a gap if r²SCAN gives it over 0.3 eV at its one k-point. The others are averaged in, and the mean is unsound if they are the majority.", "The learned potential treated Tm as Lu. DFT has Tm with its 4f shell in the core, so the edges leave out any 4f levels.", "By our own rule, a cell is partly crystallised if its cations' strongest Bragg peak is over half a perfect crystal's. Glassy ones have 0.15 to 0.4 of it, and some lie between.", "The hybrid's gaps of these glasses can miss those of real films by about 2 eV either way. Silica's is 9.9 eV against a measured 8.9 (Afanas'ev and Stesmans, 2000)."], "this_stack": {"electron_barrier_ev": 2.591, "hole_barrier_ev": 2.448, "r2scan_gap_at_one_k_point_ev": 0.208}, "mean_of_all_stacks": {"electron_barrier_ev": 2.851, "hole_barrier_ev": 2.188, "percent_with_a_gap": 70.0}, "partly_crystallised": true, "strongest_bragg_peak_of_the_cations": 0.533, "mean_atom_of_the_channel_faces": {"bonds_to_insulator_anions": 2.0, "bonds_to_insulator_cations": 0.0, "bonds_along_the_face": 0.125, "share_with_under_four_bonds": 0.0}, "largest_force_left_ev_angstrom": 0.111, "quench_ps": 13.8, "structure_from_learned_potential": {"lattice_angstrom": [[11.361, 0.0, 0.0], [0.0, 11.361, 0.0], [0.0, 0.0, 31.273]], "sites_fractional": [["Ge", 0.0032, 0.0269, 0.4515], ["Ge", 0.2471, 0.2297, 0.4582], ["Ge", 0.0105, 0.4676, 0.457], ["Ge", 0.2901, 0.7741, 0.4488], ["Ge", 0.4662, 0.9206, 0.4597], ["Ge", 0.7741, 0.284, 0.4489], ["Ge", 0.4977, 0.5109, 0.4448], ["Ge", 0.788, 0.7648, 0.446], ["Ge", 0.1399, 0.3636, 0.4078], ["Ge", 0.3938, 0.1118, 0.4175], ["Ge", 0.1292, 0.8823, 0.4118], ["Ge", 0.3748, 0.6307, 0.4], ["Ge", 0.6286, 0.3833, 0.4053], ["Ge", 0.8754, 0.1368, 0.4043], ["Ge", 0.6259, 0.8661, 0.4081], ["Ge", 0.8991, 0.6139, 0.4093], ["Ge", 0.0054, 0.2541, 0.3615], ["Ge", 0.2567, 0.0051, 0.3662], ["Ge", 0.0094, 0.7529, 0.3647], ["Ge", 0.2475, 0.4989, 0.3621], ["Ge", 0.5032, 0.2459, 0.366], ["Ge", 0.7477, 0.0023, 0.3642], ["Ge", 0.5044, 0.7526, 0.3597], ["Ge", 0.7572, 0.5062, 0.3631], ["Ge", 0.125, 0.125, 0.3179], ["Ge", 0.375, 0.375, 0.3179], ["Ge", 0.125, 0.625, 0.3179], ["Ge", 0.375, 0.875, 0.3179], ["Ge", 0.625, 0.125, 0.3179], ["Ge", 0.875, 0.375, 0.3179], ["Ge", 0.625, 0.625, 0.3179], ["Ge", 0.875, 0.875, 0.3179], ["Ge", 0.0, 0.0, 0.2725], ["Ge", 0.25, 0.25, 0.2725], ["Ge", 0.0, 0.5, 0.2725], ["Ge", 0.25, 0.75, 0.2725], ["Ge", 0.5, 0.0, 0.2725], ["Ge", 0.75, 0.25, 0.2725], ["Ge", 0.5, 0.5, 0.2725], ["Ge", 0.75, 0.75, 0.2725], ["Ge", 0.125, 0.375, 0.2271], ["Ge", 0.375, 0.125, 0.2271], ["Ge", 0.125, 0.875, 0.2271], ["Ge", 0.375, 0.625, 0.2271], ["Ge", 0.625, 0.375, 0.2271], ["Ge", 0.875, 0.125, 0.2271], ["Ge", 0.625, 0.875, 0.2271], ["Ge", 0.875, 0.625, 0.2271], ["Ge", 0.0, 0.25, 0.1816], ["Ge", 0.25, 0.0, 0.1816], ["Ge", 0.0, 0.75, 0.1816], ["Ge", 0.25, 0.5, 0.1816], ["Ge", 0.5, 0.25, 0.1816], ["Ge", 0.75, 0.0, 0.1816], ["Ge", 0.5, 0.75, 0.1816], ["Ge", 0.75, 0.5, 0.1816], ["Ge", 0.125, 0.125, 0.1362], ["Ge", 0.375, 0.375, 0.1362], ["Ge", 0.125, 0.625, 0.1362], ["Ge", 0.375, 0.875, 0.1362], ["Ge", 0.625, 0.125, 0.1362], ["Ge", 0.875, 0.375, 0.1362], ["Ge", 0.625, 0.625, 0.1362], ["Ge", 0.875, 0.875, 0.1362], ["Ge", 0.9982, 0.0028, 0.0879], ["Ge", 0.246, 0.2484, 0.0902], ["Ge", 0.0002, 0.5007, 0.0889], ["Ge", 0.251, 0.7474, 0.088], ["Ge", 0.5004, 0.001, 0.0895], ["Ge", 0.7487, 0.2497, 0.0884], ["Ge", 0.4983, 0.5063, 0.0905], ["Ge", 0.7483, 0.7494, 0.0888], ["Ge", 0.1241, 0.3706, 0.0426], ["Ge", 0.3735, 0.127, 0.0453], ["Ge", 0.1238, 0.8736, 0.0434], ["Ge", 0.3808, 0.6257, 0.0397], ["Ge", 0.6289, 0.3904, 0.0468], ["Ge", 0.8677, 0.1204, 0.0389], ["Ge", 0.6217, 0.8747, 0.0418], ["Ge", 0.8701, 0.621, 0.0434], ["Ge", 0.9791, 0.2666, 0.9947], ["Ge", 0.2719, 0.9777, 0.9997], ["Ge", 0.983, 0.7613, 0.9989], ["Ge", 0.2742, 0.4719, 0.9979], ["Ge", 0.4929, 0.2705, 0.006], ["Ge", 0.7578, 0.9731, 0.9913], ["Ge", 0.4898, 0.77, 0.9903], ["Ge", 0.7595, 0.4916, 0.9905], ["Tm", 0.114, 0.8054, 0.8218], ["Tm", 0.1352, 0.1209, 0.541], ["O", 0.9084, 0.5075, 0.7703], ["O", 0.3522, 0.0502, 0.6663], ["O", 0.0513, 0.642, 0.5799], ["O", 0.0329, 0.7353, 0.9463], ["Tm", 0.0251, 0.4082, 0.7191], ["Tm", 0.3628, 0.6344, 0.8425], ["O", 0.0353, 0.4098, 0.638], ["Tm", 0.3829, 0.1717, 0.8512], ["Tm", 0.4251, 0.923, 0.7848], ["O", 0.4709, 0.0619, 0.7402], ["Tm", 0.2921, 0.1668, 0.7137], ["Tm", 0.4296, 0.6795, 0.6166], ["O", 0.2448, 0.6945, 0.495], ["O", 0.1035, 0.0894, 0.7337], ["O", 0.9714, 0.8432, 0.5519], ["O", 0.1541, 0.2776, 0.6847], ["O", 0.1883, 0.8307, 0.6783], ["Tm", 0.8689, 0.1025, 0.8577], ["O", 0.2371, 0.9077, 0.7776], ["O", 0.8701, 0.9011, 0.4536], ["Tm", 0.8865, 0.8378, 0.9065], ["Tm", 0.0267, 0.4528, 0.572], ["Tm", 0.2645, 0.9455, 0.6201], ["O", 0.7255, 0.0644, 0.7135], ["O", 0.6225, 0.9, 0.7861], ["O", 0.8984, 0.0878, 0.6581], ["Tm", 0.1188, 0.1228, 0.9068], ["O", 0.09, 0.4943, 0.5039], ["Tm", 0.802, 0.9145, 0.6672], ["Tm", 0.0951, 0.903, 0.7299], ["O", 0.7306, 0.718, 0.8729], ["Tm", 0.5921, 0.9569, 0.5794], ["Tm", 0.9185, 0.666, 0.7279], ["O", 0.1438, 0.1081, 0.4629], ["O", 0.474, 0.5412, 0.8829], ["O", 0.8131, 0.5809, 0.9449], ["O", 0.6339, 0.0343, 0.6383], ["Tm", 0.8381, 0.3873, 0.9119], ["O", 0.4796, 0.0018, 0.8966], ["Tm", 0.8727, 0.7077, 0.584], ["O", 0.8722, 0.3785, 0.9826], ["O", 0.3527, 0.5879, 0.6706], ["O", 0.2469, 0.2614, 0.5126], ["O", 0.9603, 0.0632, 0.5061], ["Tm", 0.1041, 0.3689, 0.8421], ["Tm", 0.8494, 0.5968, 0.8331], ["O", 0.3663, 0.8636, 0.9743], ["O", 0.7184, 0.9775, 0.9359], ["Tm", 0.1496, 0.7858, 0.5449], ["O", 0.6528, 0.3519, 0.6812], ["Tm", 0.1457, 0.084, 0.8024], ["O", 0.4562, 0.8688, 0.6188], ["Tm", 0.6085, 0.8669, 0.8756], ["O", 0.7796, 0.9364, 0.8568], ["Tm", 0.6138, 0.7341, 0.7457], ["O", 0.9236, 0.7601, 0.6486], ["O", 0.2307, 0.4591, 0.5873], ["Tm", 0.1035, 0.6914, 0.6423], ["O", 0.2451, 0.7534, 0.6017], ["O", 0.2321, 0.268, 0.882], ["O", 0.5795, 0.1667, 0.9798], ["O", 0.7031, 0.809, 0.5759], ["O", 0.9856, 0.9932, 0.8964], ["Tm", 0.2271, 0.4322, 0.6545], ["O", 0.7442, 0.051, 0.5578], ["O", 0.228, 0.022, 0.948], ["O", 0.2258, 0.9534, 0.5488], ["O", 0.7933, 0.7132, 0.7756], ["Tm", 0.8159, 0.8979, 0.7916], ["O", 0.9791, 0.7216, 0.8578], ["O", 0.3683, 0.3511, 0.7073], ["O", 0.8492, 0.5289, 0.6882], ["Tm", 0.6049, 0.134, 0.9163], ["O", 0.7534, 0.232, 0.885], ["Tm", 0.8339, 0.9224, 0.5227], ["O", 0.5476, 0.749, 0.9378], ["O", 0.4457, 0.8101, 0.843], ["O", 0.3831, 0.3645, 0.976], ["Tm", 0.9077, 0.1097, 0.7312], ["O", 0.9762, 0.4765, 0.8741], ["Tm", 0.3219, 0.3928, 0.774], ["Tm", 0.7512, 0.4675, 0.6328], ["Tm", 0.6036, 0.3336, 0.8437], ["Tm", 0.2741, 0.6867, 0.7256], ["O", 0.0031, 0.2447, 0.939], ["Tm", 0.751, 0.4208, 0.7391], ["Tm", 0.7271, 0.1873, 0.6597], ["O", 0.5806, 0.557, 0.6323], ["O", 0.8438, 0.5261, 0.5775], ["Tm", 0.2943, 0.5158, 0.5266], ["O", 0.6059, 0.5491, 0.7369], ["O", 0.2443, 0.0231, 0.8584], ["O", 0.2249, 0.5148, 0.9466], ["O", 0.1276, 0.5655, 0.6939], ["O", 0.2972, 0.1857, 0.7854], ["O", 0.8825, 0.2854, 0.713], ["O", 0.9056, 0.8958, 0.7241], ["Tm", 0.5098, 0.9534, 0.6836], ["O", 0.6577, 0.816, 0.6893], ["O", 0.2279, 0.7462, 0.8743], ["Tm", 0.0284, 0.2138, 0.6356], ["O", 0.2253, 0.508, 0.8591], ["O", 0.662, 0.4272, 0.9489], ["O", 0.4205, 0.3575, 0.8279], ["O", 0.1505, 0.0981, 0.6096], ["O", 0.3407, 0.5846, 0.7763], ["O", 0.0084, 0.9453, 0.801], ["Tm", 0.8253, 0.213, 0.5475], ["Tm", 0.3268, 0.9, 0.9021], ["O", 0.8189, 0.0932, 0.7912], ["O", 0.4867, 0.2691, 0.8989], ["Tm", 0.5089, 0.4736, 0.6882], ["O", 0.0888, 0.726, 0.7589], ["O", 0.4405, 0.624, 0.5521], ["O", 0.7273, 0.4739, 0.8608], ["O", 0.0058, 0.2545, 0.5655], ["O", 0.4354, 0.804, 0.7316], ["O", 0.7714, 0.7418, 0.5016], ["O", 0.8713, 0.8631, 0.9787], ["O", 0.6585, 0.3054, 0.7795], ["O", 0.5324, 0.891, 0.5116], ["O", 0.0323, 0.1908, 0.8423], ["Tm", 0.5914, 0.7078, 0.5259], ["Tm", 0.6329, 0.1206, 0.7716], ["O", 0.7805, 0.2906, 0.6066], ["Tm", 0.6384, 0.5891, 0.9108], ["O", 0.1357, 0.38, 0.7754], ["Tm", 0.1058, 0.6101, 0.9026], ["O", 0.7117, 0.2297, 0.4946], ["O", 0.3973, 0.4399, 0.4778], ["Tm", 0.3543, 0.4052, 0.9036], ["O", 0.5617, 0.1353, 0.8336], ["O", 0.8928, 0.3706, 0.4732], ["O", 0.5866, 0.6199, 0.4678]]}, "structure_after_r2scan": {"lattice_angstrom": [[11.361, 0.0, 0.0], [0.0, 11.361, 0.0], [0.0, 0.0, 31.273]], "sites_fractional": [["Ge", 0.9902, 0.0259, 0.4559], ["Ge", 0.2364, 0.2258, 0.4622], ["Ge", 0.0022, 0.4649, 0.4582], ["Ge", 0.2813, 0.7699, 0.4514], ["Ge", 0.4577, 0.9157, 0.461], ["Ge", 0.7655, 0.2854, 0.451], ["Ge", 0.4915, 0.5049, 0.4473], ["Ge", 0.7828, 0.7615, 0.4497], ["Ge", 0.1344, 0.3609, 0.4097], ["Ge", 0.3851, 0.1111, 0.4196], ["Ge", 0.1233, 0.8812, 0.4128], ["Ge", 0.3691, 0.6285, 0.4017], ["Ge", 0.6226, 0.3817, 0.4046], ["Ge", 0.8686, 0.1354, 0.4056], ["Ge", 0.6216, 0.864, 0.4105], ["Ge", 0.8932, 0.6136, 0.4109], ["Ge", 0.002, 0.2509, 0.3626], ["Ge", 0.2529, 0.0031, 0.3672], ["Ge", 0.0059, 0.7511, 0.3657], ["Ge", 0.2446, 0.4952, 0.3631], ["Ge", 0.498, 0.2416, 0.3667], ["Ge", 0.7439, 0.9987, 0.3653], ["Ge", 0.5019, 0.7495, 0.3612], ["Ge", 0.7549, 0.5046, 0.3636], ["Ge", 0.125, 0.125, 0.3179], ["Ge", 0.375, 0.375, 0.3179], ["Ge", 0.125, 0.625, 0.3179], ["Ge", 0.375, 0.875, 0.3179], ["Ge", 0.625, 0.125, 0.3179], ["Ge", 0.875, 0.375, 0.3179], ["Ge", 0.625, 0.625, 0.3179], ["Ge", 0.875, 0.875, 0.3179], ["Ge", 0.0, 0.0, 0.2725], ["Ge", 0.25, 0.25, 0.2725], ["Ge", 0.0, 0.5, 0.2725], ["Ge", 0.25, 0.75, 0.2725], ["Ge", 0.5, 0.0, 0.2725], ["Ge", 0.75, 0.25, 0.2725], ["Ge", 0.5, 0.5, 0.2725], ["Ge", 0.75, 0.75, 0.2725], ["Ge", 0.125, 0.375, 0.2271], ["Ge", 0.375, 0.125, 0.2271], ["Ge", 0.125, 0.875, 0.2271], ["Ge", 0.375, 0.625, 0.2271], ["Ge", 0.625, 0.375, 0.2271], ["Ge", 0.875, 0.125, 0.2271], ["Ge", 0.625, 0.875, 0.2271], ["Ge", 0.875, 0.625, 0.2271], ["Ge", 0.0, 0.25, 0.1816], ["Ge", 0.25, 0.0, 0.1816], ["Ge", 0.0, 0.75, 0.1816], ["Ge", 0.25, 0.5, 0.1816], ["Ge", 0.5, 0.25, 0.1816], ["Ge", 0.75, 0.0, 0.1816], ["Ge", 0.5, 0.75, 0.1816], ["Ge", 0.75, 0.5, 0.1816], ["Ge", 0.125, 0.125, 0.1362], ["Ge", 0.375, 0.375, 0.1362], ["Ge", 0.125, 0.625, 0.1362], ["Ge", 0.375, 0.875, 0.1362], ["Ge", 0.625, 0.125, 0.1362], ["Ge", 0.875, 0.375, 0.1362], ["Ge", 0.625, 0.625, 0.1362], ["Ge", 0.875, 0.875, 0.1362], ["Ge", 0.9947, 0.0082, 0.0892], ["Ge", 0.2468, 0.2468, 0.0916], ["Ge", 0.0023, 0.4993, 0.0912], ["Ge", 0.25, 0.7488, 0.0901], ["Ge", 0.4998, 0.0007, 0.0904], ["Ge", 0.7431, 0.2561, 0.09], ["Ge", 0.4986, 0.5055, 0.0916], ["Ge", 0.7459, 0.7517, 0.0908], ["Ge", 0.1251, 0.3705, 0.045], ["Ge", 0.3752, 0.1287, 0.0465], ["Ge", 0.1235, 0.8776, 0.0472], ["Ge", 0.3794, 0.6276, 0.0427], ["Ge", 0.6328, 0.399, 0.0459], ["Ge", 0.8634, 0.1338, 0.0411], ["Ge", 0.6201, 0.8744, 0.043], ["Ge", 0.8742, 0.625, 0.0488], ["Ge", 0.9714, 0.2846, 0.9975], ["Ge", 0.2676, 0.9802, 0.0037], ["Ge", 0.9817, 0.7658, 0.0052], ["Ge", 0.2731, 0.4745, 0.0026], ["Ge", 0.4961, 0.2722, 0.0088], ["Ge", 0.7602, 0.9795, 0.9974], ["Ge", 0.482, 0.7695, 0.993], ["Ge", 0.768, 0.5176, 0.9927], ["Tm", 0.0849, 0.7951, 0.8272], ["Tm", 0.1174, 0.1198, 0.5448], ["O", 0.8839, 0.494, 0.7733], ["O", 0.3277, 0.0386, 0.6698], ["O", 0.0271, 0.6382, 0.5797], ["O", 0.0177, 0.7234, 0.9532], ["Tm", 0.0035, 0.3986, 0.7249], ["Tm", 0.3388, 0.6169, 0.8461], ["O", 0.017, 0.411, 0.6385], ["Tm", 0.3617, 0.159, 0.8553], ["Tm", 0.3924, 0.9096, 0.7871], ["O", 0.4477, 0.0453, 0.7442], ["Tm", 0.2617, 0.1553, 0.7158], ["Tm", 0.4006, 0.6684, 0.6172], ["O", 0.2305, 0.691, 0.4967], ["O", 0.0809, 0.0771, 0.7381], ["O", 0.9501, 0.8472, 0.5593], ["O", 0.1233, 0.2695, 0.6886], ["O", 0.1636, 0.8138, 0.6817], ["Tm", 0.8518, 0.0822, 0.8605], ["O", 0.2061, 0.8952, 0.7821], ["O", 0.8694, 0.8952, 0.4581], ["Tm", 0.8577, 0.823, 0.9146], ["Tm", 0.0062, 0.4491, 0.5724], ["Tm", 0.2374, 0.9375, 0.6234], ["O", 0.7002, 0.0543, 0.7177], ["O", 0.5937, 0.8793, 0.7954], ["O", 0.8748, 0.0757, 0.6629], ["Tm", 0.0983, 0.1068, 0.9113], ["O", 0.0804, 0.4914, 0.5055], ["Tm", 0.7786, 0.9026, 0.6698], ["Tm", 0.0698, 0.8901, 0.7324], ["O", 0.7001, 0.7008, 0.8717], ["Tm", 0.5679, 0.9506, 0.5819], ["Tm", 0.8924, 0.6578, 0.7286], ["O", 0.1302, 0.1061, 0.468], ["O", 0.4576, 0.525, 0.886], ["O", 0.7666, 0.6438, 0.9581], ["O", 0.6142, 0.0176, 0.642], ["Tm", 0.8251, 0.3621, 0.9142], ["O", 0.4657, 0.9796, 0.9], ["Tm", 0.8503, 0.7018, 0.5863], ["O", 0.8977, 0.4188, 0.9809], ["O", 0.3254, 0.5777, 0.6731], ["O", 0.2352, 0.263, 0.5163], ["O", 0.9415, 0.0645, 0.5099], ["Tm", 0.0858, 0.3558, 0.8472], ["Tm", 0.8291, 0.5826, 0.8355], ["O", 0.3567, 0.8626, 0.9808], ["O", 0.7178, 0.9767, 0.9434], ["Tm", 0.1258, 0.7816, 0.5461], ["O", 0.6294, 0.3417, 0.6829], ["Tm", 0.1238, 0.0714, 0.8063], ["O", 0.4324, 0.8582, 0.6219], ["Tm", 0.583, 0.8514, 0.867], ["O", 0.7599, 0.9197, 0.8616], ["Tm", 0.5864, 0.7178, 0.7502], ["O", 0.9015, 0.744, 0.653], ["O", 0.2145, 0.4634, 0.59], ["Tm", 0.0826, 0.6736, 0.6435], ["O", 0.2208, 0.7468, 0.6033], ["O", 0.2126, 0.2543, 0.8883], ["O", 0.5814, 0.1699, 0.9816], ["O", 0.6818, 0.8052, 0.5792], ["O", 0.9668, 0.9748, 0.9018], ["Tm", 0.2039, 0.4206, 0.6569], ["O", 0.7193, 0.0502, 0.5604], ["O", 0.2166, 0.0163, 0.9525], ["O", 0.2036, 0.95, 0.5526], ["O", 0.7681, 0.6992, 0.7782], ["Tm", 0.7925, 0.8843, 0.7942], ["O", 0.9532, 0.7066, 0.8649], ["O", 0.3424, 0.3383, 0.7092], ["O", 0.8204, 0.5177, 0.6914], ["Tm", 0.5896, 0.1142, 0.9179], ["O", 0.7355, 0.2144, 0.888], ["Tm", 0.8155, 0.9214, 0.5263], ["O", 0.5147, 0.7362, 0.9396], ["O", 0.4095, 0.7957, 0.8453], ["O", 0.3829, 0.3685, 0.9813], ["Tm", 0.8835, 0.0998, 0.7348], ["O", 0.9573, 0.4644, 0.8789], ["Tm", 0.3029, 0.3774, 0.777], ["Tm", 0.7305, 0.4571, 0.6349], ["Tm", 0.5818, 0.3247, 0.8485], ["Tm", 0.2469, 0.6717, 0.7289], ["O", 0.9814, 0.2339, 0.944], ["Tm", 0.7259, 0.409, 0.7415], ["Tm", 0.7036, 0.1746, 0.6629], ["O", 0.5562, 0.5468, 0.6342], ["O", 0.8212, 0.5187, 0.5793], ["Tm", 0.2784, 0.5061, 0.5272], ["O", 0.5762, 0.5339, 0.7403], ["O", 0.2249, 0.0098, 0.8632], ["O", 0.2151, 0.5104, 0.9523], ["O", 0.1033, 0.5539, 0.6993], ["O", 0.2775, 0.1712, 0.7889], ["O", 0.8584, 0.2757, 0.7165], ["O", 0.88, 0.8837, 0.7282], ["Tm", 0.4862, 0.9396, 0.6868], ["O", 0.6367, 0.8072, 0.6962], ["O", 0.2027, 0.7313, 0.879], ["Tm", 0.9965, 0.2114, 0.6381], ["O", 0.205, 0.4934, 0.8662], ["O", 0.6834, 0.4323, 0.9532], ["O", 0.3952, 0.3449, 0.8333], ["O", 0.1246, 0.0949, 0.614], ["O", 0.3141, 0.5699, 0.7802], ["O", 0.9796, 0.9379, 0.8073], ["Tm", 0.8079, 0.2092, 0.5497], ["Tm", 0.3104, 0.8823, 0.9057], ["O", 0.7912, 0.0801, 0.7948], ["O", 0.4685, 0.2549, 0.9045], ["Tm", 0.4837, 0.4622, 0.6894], ["O", 0.0587, 0.7164, 0.7637], ["O", 0.4226, 0.6186, 0.5524], ["O", 0.7136, 0.4584, 0.8667], ["O", 0.9879, 0.2519, 0.5676], ["O", 0.4092, 0.7907, 0.7352], ["O", 0.7622, 0.7381, 0.5053], ["O", 0.8784, 0.8759, 0.9875], ["O", 0.6306, 0.2974, 0.7836], ["O", 0.5199, 0.8849, 0.5131], ["O", 0.0137, 0.1776, 0.8485], ["Tm", 0.5773, 0.7003, 0.5282], ["Tm", 0.6068, 0.1131, 0.7754], ["O", 0.7756, 0.278, 0.6123], ["Tm", 0.6197, 0.5821, 0.9143], ["O", 0.1161, 0.3661, 0.7802], ["Tm", 0.0853, 0.5987, 0.9077], ["O", 0.6968, 0.2347, 0.496], ["O", 0.3897, 0.4319, 0.4791], ["Tm", 0.336, 0.3917, 0.9086], ["O", 0.5433, 0.1247, 0.8392], ["O", 0.8843, 0.3696, 0.4755], ["O", 0.5842, 0.6077, 0.4713]]}, "definitions": "The barrier for holes is the channel's valence edge less the insulator's, and that for electrons is the insulator's conduction edge less the channel's. By our own rule, the glass's valence edge passes over one filled level for every 20 anions, which in oxides usually puts it 0.2 to 0.7 eV under the highest, and with nitrogen can put it further. Its conduction edge passes over up to as many empty levels that are spread over fewer than ten atoms.", "run_times": ["r²SCAN and HSE06 on the channel's crystal in our DFT code (8 atoms): 44 s on 16 vCPUs (Intel Xeon).", "melt, quench and vibrations of the glass with PET-MAD, 6 runs (100 atoms): 1,040 to 2,305 s each on 4 vCPUs (AMD EPYC, Intel Xeon).", "r²SCAN relaxation of the glass in our DFT code, 6 runs (100 atoms): 101 to 878 s each on 16 vCPUs (AMD EPYC, Intel Xeon).", "levels of the glass in our DFT code, once with HSE06 and twice with dielectric-dependent PBE0, 6 runs (100 atoms): 205 to 472 s each on 16 vCPUs (AMD EPYC, Intel Xeon).", "melt and quench of the insulator on the channel with PET-MAD, 10 runs (224 atoms): 581 to 1,206 s each on 16 vCPUs (Intel Xeon).", "r²SCAN relaxation of the stack in our DFT code, 10 runs (224 atoms): 306 to 736 s each on 16 vCPUs (AMD EPYC, Intel Xeon)."]}